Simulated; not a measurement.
{"formula": "Pb2PtF8", "space_group": "C2/m", "property": "effective masses", "method": {"name": "r²SCAN without spin–orbit coupling or phonons, as the bare bands' conductivity masses, averaged over each edge's carriers at 300 K", "program": "The DFT code and BoltzTraP2 26.3.1", "known_error": "We have no test on the edges of a gap that may lie between d levels, whose masses depend strongly on the functional."}, "notes": ["A carrier's mass is the harmonic mean over directions.", "The distance to the next band is the least at one k-point, among the states within 0.1 eV of the edge.", "Values are capped at 50 mₑ. A heavier mass is only rough, and the interpolation's noise can make it far too light.", "Coordinates of k are in the reciprocal axes of the conventional cell.", "The remaining notes are on the crystal's structure and ground state.", "In our tests on compounds of Rh, Ir, Pd, Pt or Au with oxygen or a halogen, the gap in r²SCAN was typically 30 to 50% narrower than HSE06's, which may itself be too wide."], "caution": "The crystal's structure or ground state is in some doubt; see the notes after the results.", "structure": {"cell": {"a": 11.627, "b": 7.627, "c": 4.756, "beta": 122.13}, "sites": [["Pb", "4i", 0.3427, 0, 0.0271], ["Pt", "2a", 0, 0, 0], ["F", "4i", 0.1202, 0, 0.4784], ["F", "4i", 0.4185, 0, 0.649], ["F", "8j", 0.1195, 0.1793, 0.9965]], "relaxed_in": "r²SCAN", "starting_structure": "a calculated one from the Alexandria database"}, "values": {"electron_mass_mₑ": 0.79, "electron_masses_by_direction_mₑ": {"along b": 0.37, "along a": 0.91, "normal to the ab plane": "over 50"}, "electron_density_of_states_mass_mₑ": 2.8, "effective_density_of_conduction_states_at_300_K_per_cm3": 1.2e+20, "conduction_bottom_at": "zone-boundary point k = (0, 0, 0.5)", "distance_to_the_next_conduction_band_eV": 0.91, "hole_mass_mₑ": 2.1, "hole_masses_by_direction_mₑ": {"at 7° from [10−1]": 1.5, "along b": 2.2, "at 23° from the normal to the ab plane": 3.1}, "hole_density_of_states_mass_mₑ": 2.1, "effective_density_of_valence_states_at_300_K_per_cm3": 7.9e+19, "valence_top_at": "zone-boundary point k = (1, 0, −0.5)", "distance_to_the_next_valence_band_eV": 0.23}, "ground_state": {"method": "r²SCAN", "program": "dft", "energy_above_hull_meV_per_atom": 8, "magnetic_order": "none"}, "notes_on_the_results": {"notes": ["Electrons, whose edge lies at the zone-boundary point k = (0, 0, 0.5): 0.37 mₑ along b, 0.91 along a and 160 normal to the ab plane, with a harmonic mean of 0.79. Their density-of-states mass, with all bands and valleys, is 2.79 mₑ. At the edge's own wavevector, the next band lies 1.24 eV higher. Among the states within 0.1 eV of the edge, that vertical distance falls to about 0.91 eV.", "The remaining notes are on the crystal's structure and ground state.", "The crystal's relaxation moved far from the starting structure."]}, "run_times": {"this_property": ["r²SCAN single point with band energies, 2 runs (11 atoms, 60 k-points): 10 s (bands at 1 k-point) and 24 s (bands at 89 k-points) on 4 vCPUs (Intel Xeon).", "r²SCAN single point with band energies, 4 runs (11 atoms, 60 k-points): from 10 s (bands at 293 k-points) to 15 s (bands at 258 k-points) on 16 vCPUs (Intel Xeon), summing to 48 s.", "BoltzTraP2, band interpolation and Boltzmann transport (11 atoms, 4 bands, 600 irreducible k-points): 5 s on 4 vCPUs (AMD EPYC).", "Together these used 15 vCPU-minutes."]}}